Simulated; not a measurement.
{"formula": "MnRh2Ga3", "space_group": "P4/mmm", "property": "orbital make-up of the electronic states", "method": {"name": "r²SCAN, with Löwdin's projections of the states", "program": "our DFT code", "known_error": "In our tests on 61 crystals, our DFT code and VASP agreed within 0.05 eV on a centre and 1 point on a share nine times in ten, but another choice of orbitals often changes a share by 10 to 60% of itself, and typically moves a centre by 0.1 eV, or by 0.3 for an early metal's d and 0.7 for a metal's p."}, "notes": ["Our DFT code projects the states on free atoms' orbitals, made orthogonal by Löwdin's method, and our own script averages over energy, so counts and shares are approximate.", "A shell's centre is the mean energy of the middle 80% of its filled states, over all its element's atoms, and its marks are the means around their 10% and 90% points. Its count includes its share of the bonds, so a formally empty shell has one too.", "Energies are from the Fermi level, and states are counted down to −12 eV, or −17 for Ga 4s and Ga 4p. A shell may have gaps between its marks, so its centre is a mean and needn't be a level. Weight in a distant band can pull a mark far out, and the centre too.", "Densities of states are of both spins, and are converged to about 5%, except beside narrow peaks and in dips. Those at the Fermi level are averaged over about 0.1 eV, so beside a steep edge they take in its tail.", "The rest of the states lies in shells that aren't named, such as most elements' outer s, or in no orbital, as between the atoms. Most metals' empty p shells aren't projected on, so their neighbours' counts and shares take in part of that weight.", "The remaining notes are on the crystal's structure and ground state.", "r²SCAN can give a metal moments that are too large, or that the real one lacks, and can choose the wrong order."], "values": {"filled_shells": {"Mn 3d": {"electrons_per_atom": 5.8, "centre_eV": -2.47, "lower_mark_eV": -4.4, "upper_mark_eV": -0.7}, "Rh 4d": {"electrons_per_atom": 8.4, "centre_eV": -2.98, "lower_mark_eV": -5.5, "upper_mark_eV": -1.3}, "Ga 4s": {"electrons_per_atom": 1.0, "centre_eV": -7.8, "lower_mark_eV": -10.2, "upper_mark_eV": -3.8}, "Ga 4p": {"electrons_per_atom": 2.2, "centre_eV": -4.43, "lower_mark_eV": -8.6, "upper_mark_eV": -1.2}}, "states_at_the_fermi_level_per_eV_per_atom": 0.28, "mean_states_per_eV_per_atom_in_ranges_from_the_fermi_level": {"−1.5 to 0 eV": 0.48, "−0.3 to 0 eV": 0.33, "0 to 0.3 eV": 0.35, "0 to 1.5 eV": 0.43}, "shares_at_the_fermi_level_percent": {"Rh 4d": 30, "Mn 3d": 27, "Ga 4p": 26, "Ga 4s": 11, "the rest": 6}, "states_at_the_fermi_level_per_eV_per_atom_of_its_element": {"Mn 3d": 0.45, "Rh 4d": 0.25, "Ga 4s": 0.061, "Ga 4p": 0.15}}, "structure": {"cell": {"a": 2.938, "c": 9.516}, "sites": [["Mn", "1a", 0, 0, 0], ["Rh", "2g", 0, 0, 0.3382], ["Ga", "1d", 0.5, 0.5, 0.5], ["Ga", "2h", 0.5, 0.5, 0.1731]], "relaxed_in": "r²SCAN", "starting_structure": "a calculated one from the Alexandria database"}, "ground_state": {"method": "r²SCAN", "program": "our DFT code", "energy_above_hull_meV_per_atom": 50, "magnetic_order": "antiferromagnetic"}, "notes_on_the_results": {"notes": ["Within 1.5 eV of the Fermi level the density of states, per eV and atom and averaged over about 0.1 eV, is highest (0.93) at the lower end of that range. Within 1.5 eV of the Fermi level it is lowest (0.27) at +0.45 eV."]}, "run_times": {"this_property": ["Our DFT code, r²SCAN single point with density of states (12 atoms, 432 k-points, 1,936-point k-mesh for the density of states, spin-polarised): 33 s on 16 vCPUs (AMD EPYC)."]}}